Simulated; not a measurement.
{"fragment": "COOH", "formula": "CHO2", "face": "CoSi(100)", "about": "Part of a network of reactions for the thermal atomic layer deposition of CoSi on itself. The slab was cut from the crystal at rev-vdW-DF2's lattice (a = 4.419 Å), and is 7.5 Å thick, with its lowest 50% of atoms held and Co and Si outermost. In rev-vdW-DF2 it had the lowest surface energy, by only 1 to 3%, of 29 endings of 6 low-index faces that aren't polar, each in its smallest cell, at chemical potentials midway between those of the film's equilibria with its two neighbouring solids. In rev-vdW-DF2's tests of this slab with Cl, CO and an adatom, a finer k-mesh than the energies' moved an energy of adsorption by up to 0.008 eV (0.5%), a wider cell (where the site was the same) by 0.005 eV (0.3%), and more held layers by 0.01 eV (0.7%), where the percentages are of those energies' mean size. The clean slab has no moment in rev-vdW-DF2, but r²SCAN+rVV10 has a magnetic state that is 20 meV an atom lower, which isn't used.", "method": "Plane-wave PAW DFT. rev-vdW-DF2 made the structures and vibrations, from starts that learned potentials proposed, and r²SCAN+rVV10, optB88-vdW and RPBE are single points on those structures. optB88-vdW is close kin to rev-vdW-DF2, so their agreement shows little, and RPBE has no dispersion, so it binds large fragments too weakly. A star marks what is adsorbed. Each fragment is alone in its cell on a clean face, where a film that grows is crowded and rough. Energies are electronic, with no zero-point energy unless they say so. The slab is Co48Si48, with its lowest 48 atoms held, in a cell of 1.17 nm² by 22.5 Å, with a dipole correction. Its k-mesh is 2×2 shifted for structures and 3×3 for energies, which are extrapolated from a Gaussian smearing of 0.2 eV. Each energy had a search for lower electronic states. rev-vdW-DF2's also tested for a magnet, and the other methods have spin only where it found one. Free molecules and solids were relaxed in rev-vdW-DF2 too, in cells and meshes of their own, and each method has one cutoff for them and the slab. Atoms count as bonded within 1.22 times the sum of their covalent radii plus 0.1 Å, and hollows of different stacking aren't told apart. Wavenumbers are with the slab held still, so by the reduced mass the stretch of a bond to one of its atoms is too low, by up to about half where that atom is much the lighter.", "search": "The learned potential PET-MAD relaxed 112 starts, which were made by docking it at random sites. It then tried 64 changes to the lowest. Another learned potential relaxed 144 more starts. DFT relaxed 3 of the proposed structures.", "known_errors": ["Against 9 binding energies of H, O and small molecules on Ru, Rh and Ir, derived from measurements, the mean absolute error was 0.33 eV (29% of the mean size) in rev-vdW-DF2, 0.49 (43%) in r²SCAN+rVV10, 0.33 (29%) in optB88-vdW and 0.29 (25%) in RPBE. In rev-vdW-DF2, all of them were too strong. RPBE's error is mostly that of NH₃ and two alkanes, which it binds too weakly or not at all. In rev-vdW-DF2, 7 differences between them of over 0.2 eV (0.61 on average) were 25% off, and 100% had the right sign. So rev-vdW-DF2 missed our pass mark (0.2 eV and 25%, with differences under 50% off and 85% right in sign). Trends between faces are barely tested. No measured case had a halogen, a precursor or a large ligand, or was on Mo or a compound.", "A random 75 early fragments were searched again, about three times as hard and from another seed. In rev-vdW-DF2 that found a state over 0.1 eV lower (3% of a mean formation energy) in 6 of them, by at most 0.8 eV. The larger ones among them had had about 50 to 65 starts on PET-MAD, where later ones have 112."], "first_starts_that_became_something_else_on_PET-MAD": {"CO* + OH*": 6, "CO2* + H*": 1}, "formation_energy_eV": {"reaction": "2 H2O(g) + CH4(g) → COOH* + 3.5 H2(g)", "rev-vdW-DF2": 0.97, "r²SCAN+rVV10": 1.06, "optB88-vdW": 0.9, "RPBE": 1.73, "range": "0.83 eV, 71% of their mean size (0.16 eV without RPBE)", "signs": "agree"}, "in_rev-vdW-DF2": {"bonded": "O to 1 Si; C to 1 Co and 1 Si", "bonds_to_the_slab_Å": {"O1–Si(s)": [1.81], "C2–Co(s)": [1.85], "C2–Si(s)": [2.38]}, "own_bonds_Å": {"O1–C2": 1.31, "C2–O3": 1.33, "O3–H4": 0.98}, "bader_charge_e": -0.69, "bader_charges_e": {"O1": -1.29, "C2": 1.1, "O3": -1.08, "H4": 0.58}, "work_function_eV": {"clean": 4.79, "with_it": 4.84}, "d_band_centre_of_the_bonded_atoms_when_clean_eV": -1.05, "largest_move_of_a_slab_atom_Å": 0.14, "poses_and_their_eV_above_it_on_the_structures_mesh": [["O to 1 Si; C to 1 Co and 1 Si", 0.0], ["O to 1 Si; C to 1 Co and 1 Si", 0.16]], "structure_Å": "O1 0.00 0.00 1.84; C2 1.20 -0.51 1.72; O3 1.75 -0.76 2.91; H4 2.63 -1.14 2.75; Si(s) -0.33 0.31 0.09; Co(s) 1.89 -0.81 0.03"}, "run_times": ["a search for a fragment's poses with the learned potential PET-MAD (100 atoms): 650 s on 16 vCPUs (AMD EPYC).", "relaxations with a learned potential, and not DFT (100 atoms): 25 s on one shared H100.", "rev-vdW-DF2 relaxation of a slab, 4 runs (96 to 100 atoms): 26 to 117 s each on 16 vCPUs (AMD EPYC).", "rev-vdW-DF2 single point on a slab, with a search for lower electronic states, 3 runs (96 to 100 atoms): 20 to 538 s each on 16 vCPUs (AMD EPYC).", "r²SCAN+rVV10 single point on a slab, with a search for lower electronic states, 2 runs (96 to 100 atoms): 140 to 221 s each on 16 vCPUs (AMD EPYC).", "optB88-vdW single point on a slab, with a search for lower electronic states, 2 runs (96 to 100 atoms): 38 to 92 s each on 16 vCPUs (AMD EPYC).", "RPBE single point on a slab, with a search for lower electronic states, 2 runs (96 to 100 atoms): 33 to 57 s each on 16 vCPUs (AMD EPYC).", "rev-vdW-DF2 force constants of an adsorbate by finite differences in the DFT code (100 atoms): 420 s on 16 vCPUs (AMD EPYC)."]}